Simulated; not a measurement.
{"formula": "LaPdGa6", "space_group": "P4/mmm", "property": "Bader charges", "method": {"name": "r²SCAN, with Bader's analysis of the density", "program": "our DFT code", "known_error": "In our tests on over 100 crystals, our DFT code's and VASP's mean charges of an element differed by 0.01 e in the median, and by about 0.3 e at most, in perchlorates, where our DFT code's match a calculation with all the electrons."}, "notes": ["Sites are numbered by element in the order of the structure's list, and are given only where an element's atoms differ by 0.05 e or more.", "A Bader charge is not an oxidation state: in a salt it's usually smaller, and in an alloy it also counts how the atoms share the space.", "Our own script averages the atoms' charges, and gives any maximum of the density on a bond between two like atoms of a non-metal or metalloid to those atoms.", "Electrons between the atoms, as in an electride, count as an atom's unless the density has a maximum there."], "structure": {"cell": {"a": 4.402, "c": 7.842}, "sites": [["La", "1a", 0, 0, 0], ["Pd", "1b", 0, 0, 0.5], ["Ga", "2h", 0.5, 0.5, 0.1544], ["Ga", "4i", 0, 0.5, 0.3297]], "relaxed_in": "r²SCAN", "starting_structure": "a calculated one from the Materials Project"}, "values": {"mean_charges_e": {"La": 1.46, "Pd": -0.92, "Ga": -0.09}, "charges_of_unlike_sites_e": {"Ga1": -0.49, "Ga2": 0.11}, "mean_basin_volumes_Å3": {"La": 23.1, "Pd": 19.9, "Ga": 18.2}}, "ground_state": {"method": "r²SCAN", "program": "our DFT code", "energy_above_hull_meV_per_atom": 0, "magnetic_order": "none"}, "run_times": {"this_property": ["Our DFT code, r²SCAN single point with Bader charges (8 atoms, 576 k-points): 13 s on 4 vCPUs (AMD EPYC)."]}}